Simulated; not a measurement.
{"formula": "Sr2Pt6SiSb", "space_group": "C2/m", "property": "relaxed structure and formation energy", "method": {"name": "r²SCAN", "program": "our DFT code", "known_error": "On alloys and other crystals with few anions or none in our tests, it missed measured formation enthalpies by 0.05 eV per atom and volumes by 1.5% on average. Its competing phases and elements may have used any of our builds. Put on one zero, their energies agreed within 0.13 meV per atom in nine of ten, but about one magnetic run in fifty ended in another state."}, "notes": ["A learned potential took the relaxation's first steps, and DFT finished it. No distortion of lower symmetry was looked for, except any that an order of spins or orbitals brings, so the crystal may be unstable against one.", "The values with spin–orbit coupling rest on a further run, with no atom moved. All the others leave it out. In our tests on six compounds, our DFT code and VASP differed by 0.01 eV per atom on average in the coupling's effect on the formation energy.", "The hull is built from a list of measured and predicted phases of these elements, in the same method. Most of those were relaxed by a learned potential and then loosely by DFT, which in a few left the potential's cell as it was.", "In our tests the cohesive energies of 22 transition metals missed by 0.4 eV per atom on average, and a compound carries its elements' errors in proportion.", "The states at the Fermi level are averaged over about 0.1 eV.", "A label such as Pt1 counts that element's sites, in the structure's order.", "The formation energy is relative to fcc Sr (ferromagnetic in r²SCAN, unlike the real metal; the moments lower that metal by about 8 meV per Sr atom), fcc Pt, diamond Si and rhombohedral Sb.", "Our list of phases has no other structure of this formula, so none was compared."], "structure": {"cell": {"a": 12.018, "b": 5.617, "c": 8.329, "beta": 129.76}, "sites": [["Sr", "4i", 0.2501, 0, 0.7044], ["Pt", "4i", 0.2443, 0, 0.1223], ["Pt", "8j", 0.0259, 0.2465, 0.7886], ["Si", "2a", 0, 0, 0], ["Sb", "2d", 0, 0.5, 0.5]], "relaxed_in": "r²SCAN", "before_relaxation": {"source": "a calculated one from the Alexandria database", "space_group": "C2/m", "cell": {"a": 12.097, "b": 5.674, "c": 8.384, "beta": 129.89}, "sites": [["Sr", "4i", 0.2495, 0, 0.7062], ["Pt", "4i", 0.2445, 0, 0.1208], ["Pt", "8j", 0.0235, 0.2469, 0.7868], ["Si", "2a", 0, 0, 0], ["Sb", "2d", 0, 0.5, 0.5]]}}, "values": {"formation_energy_eV_per_atom": -0.789, "energy_above_hull_meV_per_atom": 81, "cohesive_energy_eV_per_atom": 5.28, "band_gap_eV": 0.0, "states_at_fermi_level_per_eV_per_atom": 0.36, "unenhanced_sommerfeld_coefficient_mJ_per_K2_per_mol_of_atoms": 0.86, "density_g_per_cm3": 11.49, "volume_Å3_per_atom": 21.61, "magnetic_order": "none", "formation_energy_with_spin_orbit_eV_per_atom": -0.744, "band_gap_with_spin_orbit_eV": 0.0, "states_at_fermi_level_with_spin_orbit_per_eV_per_atom": 0.4, "dimensions_of_bonding": 3, "is_polar": false, "nearest_neighbours_Å": {"Pt–Si": 2.41, "Pt–Sb": 2.64, "Sr–Pt": 3.14}, "neighbours": {"Sr": "11 Pt at 3.14 to 3.55 Å and 2 Sb at 3.64 Å [1 more Sb at 4.30 Å]", "Pt1": "1 Si at 2.41 Å, 1 Sb at 2.64 Å, 4 Pt (2 at 2.68 and 2 at 2.75 Å) and 3 Sr (2 at 3.14 and 1 at 3.53 Å) [2 more Pt at 3.52 Å]", "Pt2": "1 Si at 2.41 Å, 1 Sb at 2.64 Å, 4 Pt at 2.68 to 2.85 Å and 4 Sr at 3.25 to 3.55 Å", "Si": "6 Pt at 2.41 Å", "Sb": "6 Pt at 2.64 Å and 4 Sr at 3.64 Å [2 more Sr at 4.30 Å]"}, "shortest_distances_of_other_pairs_Å": {"Sr–Si": 3.68}, "lowest_mixture_of_other_formulas": [{"formula": "SrPt3", "space_group": "R-3m", "share_of_atoms": 0.4, "formation_energy_eV_per_atom": -0.782, "structure_is_from": "OQMD"}, {"formula": "Pt2Si", "space_group": "I4/mmm", "share_of_atoms": 0.3, "formation_energy_eV_per_atom": -0.769, "structure_is_from": "the Materials Project"}, {"formula": "SrPtSb", "space_group": "I4_1md", "share_of_atoms": 0.3, "formation_energy_eV_per_atom": -1.09, "structure_is_from": "Alexandria"}], "energy_above_that_mixture_meV_per_atom": 81}, "notes_on_the_results": {"notes": ["No lower state came from starting with parallel spins."]}, "run_times": {"relaxation_and_ground_state": ["The learned potential PET-MAD, first guess at the structure, which DFT may not use (10 atoms): 11 s on 4 vCPUs (AMD EPYC).", "Our DFT code, r²SCAN single point, 2 runs (10 atoms): 8 s (180 k-points, light settings) and 9 s (45 k-points, spin-polarised) on 4 vCPUs (AMD EPYC).", "Our DFT code, r²SCAN single point, 3 runs (10 atoms): from 11 s (486 k-points) to 18 s (180 k-points, spin-polarised, light settings) on 16 vCPUs (Intel Xeon), summing to 45 s.", "Our DFT code, r²SCAN relaxation (10 atoms, 200 k-points, 5 steps): 12 s on 16 vCPUs (Intel Xeon).", "Our DFT code, r²SCAN single point with band energies (10 atoms, 240 k-points, bands at 300 k-points): 40 s on 16 vCPUs (Intel Xeon).", "Our DFT code, r²SCAN single point with density of states (10 atoms, 100 k-points, 800-point k-mesh for the density of states): 5 s on 16 vCPUs (AMD EPYC).", "Our DFT code, r²SCAN+SOC single point with density of states (10 atoms, 100 k-points, 800-point k-mesh for the density of states): 51 s on 16 vCPUs (Intel Xeon).", "Together these used 43 vCPU-minutes."]}}